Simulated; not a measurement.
{"title": "Selective deposition: the packing of a layer of toluidine [p-toluidine] on amorphous HfO₂ with 6.7 OH per nm²", "series": [{"series": "Selective deposition: a layer of toluidine [p-toluidine] on each surface", "what_changes": "the surface"}, {"series": "Selective deposition: a layer of each inhibitor on amorphous HfO₂ with 6.7 OH per nm²", "what_changes": "the inhibitor"}], "layer": "a layer of C₇H₈N from toluidine, held by N–Hf bonds, in place of some of the face's OH", "equation": "toluidine + OH* → C₇H₈N* + H₂O", "notation": "A star marks what is bound to the surface.", "method": {"slab": "The slab was cut from a glass that the learned potential PET-MAD-S 1.6 quenched from the melt, and that r²SCAN+rVV10 relaxed to zero stress. Its lower part is held, and carries three split water molecules. That potential placed the water, and annealed the slab, and r²SCAN+rVV10 then chose among several forms. For this record DFT relaxed all but the 49 held atoms of the slab's 105 (Hf₂₈H₁₄O₆₃), in a periodic cell of 11.05 by 10.82 Å at 92° (1.19 nm²) that is 32.5 Å high.", "dft": "Plane-wave PAW DFT, with a cutoff of 540 eV (around which the plane waves fade out), the Γ point alone, Gaussian smearing of 0.01 eV and a dipole correction. Each gas is one molecule in a box, at the same cutoff. Structures were converged on r²SCAN+rVV10's own forces, nearly always to 0.04 eV/Å, and to 0.1 unless a doubt says otherwise, by our optimiser, in which a learned potential only chooses the next point. Each energy is then a single point with a search for lower electronic states, magnetic ones included. The values in HSE06-D3(BJ), optB88-vdW, rev-vdW-DF2 and ωB97M-V are such single points on r²SCAN+rVV10's structures, and not those methods' own minima or saddles.", "form": "Its form is the product of a first reaction on the clean face: condensation of its N–H with the face's O–H group. Our rule on r²SCAN+rVV10's rates picked it as the likeliest to last, of the forms that were calculated.", "search": "Molecules were added one at a time, from 477 starts in all, which the potential PET-MAD (PET-MAD-S 1.6, learned from r²SCAN without spin), with D3(BJ) added, relaxed and ranked. In that search each took the lowest site that was left, and the earlier ones kept theirs, though DFT may have preferred other sites at each coverage. The best were also annealed from 450 K with a second learned potential. At each listed coverage DFT took a few steps from the best few of each search, and relaxed the lowest. A lower packing may exist."}, "known_errors": ["This method's transition states missed our check against measurements: r²SCAN+rVV10 put 18 of 19, mostly of small molecules on silicon and metals, lower against the gas than experiments do, and was off by 0.38 eV on average (76% of their mean size, or 3.7 decades in a rate at 250 °C), and rev-vdW-DF2 by 0.30 eV (59%). A second check judged r²SCAN+rVV10's mean errors by pass marks that we fixed beforehand. Its measurements are mostly of small molecules, and its desorptions mostly of weakly bound ones, near 200 K. The 55 free-energy barriers to desorption from metals were 22% off, mostly too high, which passes, but is no better than guessing one value for all (rev-vdW-DF2 was 30% off, mostly too low, and misses). Without Au and Ag r²SCAN+rVV10's error is 32%, which would miss. The 31 on bare oxides and graphite were 18% off, which passes (rev-vdW-DF2 was 29% off, and misses). The 20 prefactors of desorption were 1.5 decades off, mostly too high, which only just passes, but is no better than guessing one value for all. The 16 free-energy barriers to a first reaction on metals were 26% off, mostly too low, which misses (rev-vdW-DF2 was 26% off, mostly too low, and misses). The 14 free-energy barriers to a layer's decomposition on metals were 51% off, mostly too high, which misses, and is no better than guessing one value for all (rev-vdW-DF2 was 50% off, and misses). The worst was four times too high, in a perfect layer that left its fragments no free site, and 3 more layers gave no value. The 10 chances that a precursor reacts at a collision were 4.2 decades off, too high in 8, which misses, and is no better than guessing one value for all (rev-vdW-DF2 was 4.0 decades off, too high in 8, and misses). About half of those references are our estimates from the dose that saturates a face, whereas the calculation is for its best site. The 12 chances that H₂ or CH₄ reacts at a collision with a metal were 1.6 decades off, too high in 12, which passes (rev-vdW-DF2 was 1.0 decades off, too high in 10, and passes). The 43 full layers' densities were 27% off, which misses. On metals the outcome was right for 42 of 43 molecules that react on heating, and 18 of 27 that leave whole, which misses. Another 5 of its slowest cases hadn't ended. No rate was checked for a precursor of Mo, Ru or Hf, on a native oxide, or for any precursor on a layer.", "Of 30 random early layers that were searched again, twice as hard and from another seed, 28 (nine on conductors) were compared in r²SCAN+rVV10, as the other two had since been given another form. The full layer's count changed in 10 (36%), by one molecule in seven and by two in three, so its density is rough. At the same coverage the mean energy of adding moved by 0.05 eV on average (4% of its mean size), either way. The first molecule's moved by over 0.1 eV in five, and by 0.69 eV (32%) at most.", "This is one patch of 1.2 nm² of one glass, whose sites differ from each other and from other patches'.", "Every molecule takes one form, that of the first on the clean face, and counts only if it lies about as close to the face as that. Later reactions, such as further bonds to the face or cross-links, are left out, as are the barriers to adding each molecule. The cell holds a whole number of molecules, so the density comes in steps of 0.84 per nm². A real layer has disorder and gaps that so small a cell can't show.", "Energies are electronic ones, extrapolated to no smearing, with no zero-point, thermal or entropy terms and no spin–orbit coupling. They hold for this slab and coverage, and the slab's size wasn't varied for this case.", "These are calculated steps on ideal slabs, and no forecast of whether or where a film grows, even where the methods agree. A rule that we built on such steps called 22 of 50 published cases of selective deposition rightly (44%), where always saying “no selectivity” gets 25."], "coverages": {"about": "An energy of adding is the equation's, for each molecule that was added since the row before, and is negative where that is favourable. Heights are those of each molecule's top atom above the clean face's four highest heavy atoms. The hidden share and the widest opening (a circle's diameter) are of the molecules' van der Waals spheres, seen from straight above. The spacing is the mean distance to the nearest molecule's foot. Charges are Bader's, for each molecule's largest fragment. All but the energies are r²SCAN+rVV10's.", "in_order": [{"molecules": 0, "per_nm2": 0.0, "protons_on_the_face": {"O–H": 8}, "dipole_e_Å": 0.45, "levels_from_the_vacuum_eV": {"highest_filled": -5.68, "lowest_empty": -1.4}}, {"molecules": 1, "per_nm2": 0.8, "energy_of_adding_eV": {"r²SCAN+rVV10": 0.21, "rev-vdW-DF2": 0.32, "optB88-vdW": 0.21, "HSE06-D3(BJ)": 0.01, "ωB97M-V": 0.17}, "bonds_to_the_face": {"N–Hf": {"for_each_molecule": 1.0, "mean_Å": 2.11}}, "hydrogen_bonds": {"its N–H to the face's O": {"for_each_molecule": 1.0, "mean_Å": 2.11}}, "heights_Å": [3.6], "spacing_Å": 10.8, "hidden_share": 0.32, "widest_opening_Å": 7.4, "charge_e": -0.65, "protons_on_the_face": {"O–H": 7}, "dipole_e_Å": 0.45, "levels_from_the_vacuum_eV": {"highest_filled": -4.65, "lowest_empty": -1.4}}, {"molecules": 2, "per_nm2": 1.7, "bonds_to_the_face": {"N–Hf": {"for_each_molecule": 1.5, "mean_Å": 2.24}}, "hydrogen_bonds": {"its N–H to the face's O": {"for_each_molecule": 0.5, "mean_Å": 2.07}}, "heights_Å": [3.8, 4.0], "spacing_Å": 4.9, "hidden_share": 0.55, "widest_opening_Å": 4.9, "charge_e": -0.65, "protons_on_the_face": {"O–H": 6}, "dipole_e_Å": 0.4, "levels_from_the_vacuum_eV": {"highest_filled": -4.53, "lowest_empty": -1.46}}, {"molecules": 3, "per_nm2": 2.5, "bonds_to_the_face": {"N–Hf": {"for_each_molecule": 1.3, "mean_Å": 2.22}}, "heights_Å": [4.2, 4.9, 5.0], "spacing_Å": 2.5, "hidden_share": 0.72, "widest_opening_Å": 4.8, "charge_e": -0.65, "protons_on_the_face": {"O–H": 5}, "dipole_e_Å": 0.36, "levels_from_the_vacuum_eV": {"highest_filled": -4.58, "lowest_empty": -1.52}}, {"molecules": 4, "per_nm2": 3.3, "bonds_to_the_face": {"N–Hf": {"for_each_molecule": 1.5, "mean_Å": 2.25}}, "heights_Å": [4.4, 4.7, 4.9, 5.5], "spacing_Å": 2.8, "hidden_share": 0.92, "widest_opening_Å": 1.9, "charge_e": -0.65, "protons_on_the_face": {"O–H": 4}, "dipole_e_Å": 0.43, "levels_from_the_vacuum_eV": {"highest_filled": -4.61, "lowest_empty": -1.45}}, {"molecules": 5, "per_nm2": 4.2, "is": "the full layer", "bonds_to_the_face": {"N–Hf": {"for_each_molecule": 1.6, "mean_Å": 2.26}, "C–Hf": {"for_each_molecule": 0.2, "mean_Å": 2.74}}, "hydrogen_bonds": {"its N–H to the face's O": {"for_each_molecule": 0.2, "mean_Å": 2.11}}, "heights_Å": [4.7, 4.9, 5.2, 5.2, 5.3], "spacing_Å": 2.9, "hidden_share": 0.98, "widest_opening_Å": 0.4, "charge_e": -0.65, "protons_on_the_face": {"O–H": 3}, "dipole_e_Å": 0.43, "levels_from_the_vacuum_eV": {"highest_filled": -4.25, "lowest_empty": -1.49}}, {"molecules": 6, "per_nm2": 5.0, "is": "one more than the full layer", "bonds_to_the_face": {"N–Hf": {"for_each_molecule": 1.7, "mean_Å": 2.27}}, "hydrogen_bonds": {"its N–H to the face's O": {"for_each_molecule": 0.2, "mean_Å": 2.05}}, "heights_Å": [5.0, 5.3, 5.3, 5.6, 5.6, 7.1], "spacing_Å": 2.8, "hidden_share": 0.99, "widest_opening_Å": 0.4, "charge_e": -0.64, "protons_on_the_face": {"O–H": 2}, "dipole_e_Å": 0.33, "levels_from_the_vacuum_eV": {"highest_filled": -4.55, "lowest_empty": -1.6}}]}, "full_layer": {"criterion": "By our own criterion the layer is full once further molecules would each gain over 0.5 eV less than the first, on average. That is the least limit that we use.", "molecules": 5, "per_nm2": 4.2, "count_by_each_method_among_the_listed_coverages": {"r²SCAN+rVV10": 5, "rev-vdW-DF2": 5, "optB88-vdW": 5, "HSE06-D3(BJ)": 5, "ωB97M-V": 5}}, "values": [{"quantity": "the energy of adding the first molecule", "eV": {"r²SCAN+rVV10": 0.21, "rev-vdW-DF2": 0.32, "optB88-vdW": 0.21, "HSE06-D3(BJ)": 0.01, "ωB97M-V": 0.17}, "agreement": "The slab's 5 methods with dispersion agree on the sign, and span 0.31 eV, or 148% of r²SCAN+rVV10's value."}, {"quantity": "the mean energy of adding a molecule, up to the full layer", "eV": {"r²SCAN+rVV10": 0.29, "rev-vdW-DF2": 0.33, "optB88-vdW": 0.16, "HSE06-D3(BJ)": 0.1, "ωB97M-V": 0.16}, "agreement": "The slab's 5 methods with dispersion agree on the sign, and span 0.23 eV, or 79% of r²SCAN+rVV10's value."}], "structure": {"about": "The full layer as r²SCAN+rVV10 relaxed it, in Å, without the hydrogens on carbon. The vacuum lies along +z.", "cell_in_the_plane": [[11.05, 0.0], [-0.3, 10.82]], "molecules": ["C 9.35 10.57 21.44; C 8.82 9.65 20.39; C 7.76 8.78 20.65; C 7.18 8.01 19.66; C 7.64 8.05 18.33; N 6.99 7.35 17.32; C 8.75 8.87 18.09; C 9.31 9.66 19.08; H 6.25 6.79 17.74", "C 9.97 3.95 21.42; C 8.69 4.31 20.72; C 8.59 4.24 19.33; C 7.40 4.49 18.66; C 6.24 4.88 19.37; N 5.09 5.27 18.70; C 6.34 4.93 20.77; C 7.53 4.66 21.42; H 4.45 5.71 19.35", "C 0.13 7.40 22.29; C 0.87 7.30 20.99; C 0.22 6.88 19.83; C 0.91 6.70 18.64; C 2.29 6.95 18.55; N 2.99 6.70 17.34; C 2.93 7.43 19.70; C 2.23 7.59 20.89; H 3.84 7.26 17.35", "C 2.00 0.36 22.14; C 2.03 1.22 20.91; C 1.76 0.70 19.65; C 1.77 1.50 18.52; C 2.10 2.85 18.60; N 2.15 3.68 17.45; C 2.36 3.39 19.87; C 2.31 2.59 21.00; H 1.56 4.49 17.65", "C 5.66 1.35 22.18; C 5.90 0.88 20.77; C 6.91 1.45 20.00; C 7.15 1.04 18.70; C 6.37 0.04 18.12; N 6.55 -0.35 16.77; C 5.36 -0.55 18.90; C 5.13 -0.14 20.20; H 6.30 -1.33 16.67"], "atoms_of_the_face_that_they_are_bonded_to": "Hf 4.19 4.60 16.87; Hf 7.49 6.66 15.39; Hf 7.91 0.13 15.15; Hf 4.92 1.28 16.15; Hf 1.85 3.32 15.21; Hf 1.94 6.80 15.36"}, "notes_on_the_results": {"doubts": ["At 200 °C, with the inhibitor at 100 Pa and what it gives off at 0.1 Pa, this layer's free energy is about 0.9 eV a cell above that of the clean face, by r²SCAN+rVV10 and a lone molecule's thermal terms. So it would fill only with more of the inhibitor, or less of that gas."]}, "run_times": ["search for a layer's packing with the learned potential PET-MAD and D3(BJ), 7 runs (121 to 217 atoms): 425 to 1,109 s each on 32 vCPUs (AMD EPYC).", "r²SCAN+rVV10 relaxation, with the learned potential PET-MAD choosing the steps, 3 runs (105 to 161 atoms): 23 to 159 s each on 16 vCPUs (AMD EPYC, Intel Xeon).", "r²SCAN+rVV10 single point, with a search for lower electronic states, 9 runs (105 to 189 atoms): 104 to 923 s each on 16 vCPUs (AMD EPYC, Intel Xeon).", "anneals by molecular dynamics, and relaxations with a learned potential, and not DFT, 6 runs (119 to 189 atoms): 115 to 170 s each on one shared H100.", "r²SCAN+rVV10 start of a relaxation, with the learned potential PET-MAD choosing the steps, 30 runs (119 to 189 atoms): 50 to 325 s each on 16 vCPUs (AMD EPYC, Intel Xeon).", "r²SCAN+rVV10 relaxation of a molecule in the DFT code, with the learned potential PET-MAD choosing the steps, 2 runs (3 to 17 atoms): 11 to 45 s each on 8 vCPUs (AMD EPYC, Intel Xeon).", "r²SCAN+rVV10 single point of a molecule in the DFT code, with a search for lower electronic states, 2 runs (3 to 17 atoms): 11 to 77 s each on 8 vCPUs (AMD EPYC, Intel Xeon).", "search for a layer's weakest molecule with the learned potential PET-MAD and D3(BJ) (185 atoms): 128 s on 16 vCPUs (AMD EPYC).", "rev-vdW-DF2 single point, with a search for lower electronic states, 8 runs (105 to 189 atoms): 49 to 216 s each on 16 vCPUs (AMD EPYC, Intel Xeon).", "optB88-vdW single point, with a search for lower electronic states, 8 runs (105 to 189 atoms): 69 to 151 s each on 16 vCPUs (AMD EPYC, Intel Xeon).", "HSE06-D3(BJ) single point, with a search for lower electronic states (105 atoms): 21 s on one H200.", "ωB97M-V single point, with a search for lower electronic states (105 atoms): 47 s on one H200.", "HSE06-D3(BJ) single point, with a search for lower electronic states, 7 runs (119 to 189 atoms): 574 to 1,913 s each on 16 vCPUs (AMD EPYC, Intel Xeon).", "ωB97M-V single point, with a search for lower electronic states, 7 runs (119 to 189 atoms): 1,635 to 7,229 s each on 16 vCPUs (AMD EPYC, Intel Xeon).", "rev-vdW-DF2 single point of a molecule in the DFT code, with a search for lower electronic states, 2 runs (3 to 17 atoms): 30 to 59 s each on 8 vCPUs (Intel Xeon).", "optB88-vdW single point of a molecule in the DFT code, with a search for lower electronic states, 2 runs (3 to 17 atoms): 29 to 55 s each on 8 vCPUs (Intel Xeon).", "HSE06-D3(BJ) single point of a molecule in the DFT code, with a search for lower electronic states, 2 runs (3 to 17 atoms): 31 to 81 s each on 8 vCPUs (Intel Xeon).", "ωB97M-V single point of a molecule in the DFT code, with a search for lower electronic states, 2 runs (3 to 17 atoms): 107 to 215 s each on 8 vCPUs (Intel Xeon)."]}